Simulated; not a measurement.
{"formula": "LaAsO3", "space_group": "P2_1/m", "property": "surface energy and band edges", "of": {"face": "(1 1 -1)", "termination": "O, with AsO at 0.51 Å beneath it as cut"}, "method": {"name": "r²SCAN on a slab, with HSE06 for the band edges that are marked so", "program": "dft", "known_error": "In our tests on ten faces, ionisation energies were on average 0.4 eV off in HSE06 and 0.8 in r²SCAN, and up to 1.1 and 1.7 too low (MgO), and seven faces' affinities 0.3 and 0.4 eV off on average, and up to 0.9 and 1.2; the surface energy is untested."}, "notes": ["The cut breaks 13.6 La–O (2.56 to 2.88 Å) and 4.5 La–As (3.27 Å) bonds per nm², for the two new faces together.", "The slab is bare and stoichiometric. A learned potential (PET-OMat) chose its cut and starting positions, from which r²SCAN relaxed it, with its middle held. A reconstruction may have been missed.", "The remaining notes are on the crystal's structure and ground state.", "The gap in r²SCAN is typically 20 to 30% too narrow, by our tests."], "structure": {"cell": {"a": 4.444, "b": 5.321, "c": 6.231, "beta": 105.59}, "sites": [["La", "2e", 0.1629, 0.25, 0.2966], ["As", "2e", 0.4223, 0.25, 0.8532], ["O", "2e", 0.8272, 0.25, 0.8797], ["O", "4f", 0.3071, 0.0031, 0.6581]], "relaxed_in": "r²SCAN", "starting_structure": "a calculated one from the Materials Project", "slab": {"atoms": 60, "thickness_A": 19.3, "surface_cell": {"a": 6.61, "b": 6.93, "gamma": 74.4}}}, "values": {"surface_energy_J_per_m2": 0.46, "ionisation_energy_eV": 5.57, "electron_affinity_eV": 2.38, "ionisation_energy_hse06_eV": 6.07, "electron_affinity_hse06_eV": 2.09, "gap_at_face_eV": 3.18, "tensile_surface_stress_averaged_over_directions_N_per_m": 1.3, "outer_atoms_move_out_from_slab_middle_A": {"O": -0.12}}, "ground_state": {"method": "r²SCAN", "program": "dft", "energy_above_hull_meV_per_atom": 0, "magnetic_order": "none"}, "run_times": {"this_property": ["The learned potential PET-OMat, first guess at the structure, which DFT may not use (10 atoms): 16 s on 4 vCPUs (AMD EPYC).", "The learned potential PET-OMat, screening and relaxations of candidate slabs, 3 runs (at most 128 atoms): from 85 s (1 face) to 7.3 min (15 faces) on 16 vCPUs (AMD EPYC), summing to 10 min.", "r²SCAN relaxation in a fixed cell, 6 runs (cell with vacuum): from 22 s (40 atoms, 9 k-points, 6 steps) to 94 s (60 atoms, 9 k-points, 11 steps) on 16 vCPUs (AMD EPYC), summing to 4.7 min.", "r²SCAN single point, 6 runs (cell with vacuum): from 14 s (40 atoms, 12 k-points) to 52 s (80 atoms, 9 k-points) on 16 vCPUs (AMD EPYC), summing to 2.5 min.", "r²SCAN single point, 6 runs: from 10 s (10 atoms, 96 k-points) to 40 s (30 atoms, 16 k-points, cell with vacuum) on 4 vCPUs (AMD EPYC), summing to 2.0 min.", "r²SCAN single point with band energies, 3 runs (cell with vacuum): from 41 s (50 atoms, 16 k-points, bands at 22 k-points) to 2.5 min (80 atoms, 9 k-points, bands at 20 k-points) on 16 vCPUs (AMD EPYC), summing to 4.1 min.", "r²SCAN single point with band energies, 2 runs (10 atoms, bands at 1 k-point): 7 s (36 k-points) and 8 s (48 k-points) on 4 vCPUs (AMD EPYC).", "HSE06 single point with band energies (10 atoms, 36 k-points, bands at 3 k-points): 12 s on 16 vCPUs (AMD EPYC).", "HSE06 single point, 3 runs (cell with vacuum): from 6.0 min (30 atoms, 6 k-points) to 24 min (60 atoms, 4 k-points) on 16 vCPUs (AMD EPYC), summing to 43 min.", "Together these used 17 vCPU-hours.", "These runs were for 3 cuts of its faces together."]}}